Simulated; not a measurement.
{"formula": "CoPd2S2", "space_group": "Ibam", "property": "altermagnetism and spin splitting", "method": {"name": "r²SCAN", "program": "dft", "known_error": "Its classing of a given order agreed with a second analysis for all 137 antiferromagnets in our tests, so it is as sure as the calculated order and structure."}, "notes": ["In the calculated order, spins are opposed in half of the Co–Co pairs at 2.46 Å. The real crystal's pattern can be another."], "caution": "The crystal's structure or ground state is in some doubt; see the notes after the results.", "structure": {"cell": {"a": 5.784, "b": 10.068, "c": 4.913}, "sites": [["Co", "4a", 0, 0, 0.25], ["Pd", "8j", 0.1168, 0.3795, 0], ["S", "8j", 0.2089, 0.1359, 0]], "relaxed_in": "r²SCAN", "starting_structure": "a calculated one from the Alexandria database"}, "values": {"is_altermagnet": false, "largest_spin_moment_within_a_sphere_μB": 0.67}, "ground_state": {"method": "r²SCAN", "program": "dft", "energy_above_hull_meV_per_atom": 111, "magnetic_order": "antiferromagnetic", "kind_of_order_is_decided_in_this_method": false}, "notes_on_the_results": {"notes": ["It isn't an altermagnet, since a translation takes one spin's atoms to the other's, which makes the two spins' bands the same at every k-point. None of the orders that were searched is one.", "The remaining notes are on the crystal's structure and ground state.", "The magnetic order is undecided, since the lowest states are too close to rank with confidence. DFT often gives a metal weak moments that the real one lacks, so this one's may not be real."]}}